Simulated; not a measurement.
{"film": "Ru", "face": "Ru(10-11)", "precursor": "Ru(chd)(CO)3", "co_reactants": ["H2O"], "abbreviations": {"chd": "1,3-cyclohexadiene, C6H8", "C6H6": "benzene, C6H6"}, "about": "A calculated cycle of thermal atomic layer deposition (ALD), in growth on one face of the film itself, so it says nothing of nucleation on another material. Its values are calculated, and use a measurement only where they say so. The precursor and the process may never have been tried, and volatility wasn't calculated. * marks an adsorbed species, (g) a gas and (s) a solid. Formulas show which atoms are joined, and no multiple bonds.", "caveat": "In rev-vdW-DF2's tests of this slab with Cl, CO and an adatom, a finer k-mesh than the energies' moved an energy of adsorption by up to 0.02 eV (1.0%), a wider cell (where the site was the same) by 0.008 eV (0.4%), and more held layers by 0.09 eV (4.8%), where the percentages are of those energies' mean size.", "series": ["Thermal ALD on Ru(10-11) with H2O, in which the metal's precursor changes", "Thermal ALD on Ru(10-11) from Ru(chd)(CO)3, in which the co-reactant changes", "Thermal ALD from Ru(chd)(CO)3 and H2O, in which the film or its face changes"], "conditions": "Ru(chd)(CO)3 at 10 Pa for 2 s, then H2O at 100 Pa for 10 s, each followed by 5 s in vacuum.", "method": {"slab": "The slab was cut from the crystal at rev-vdW-DF2's lattice (a = 2.711, c = 4.276 Å), and is 6.5 Å thick, with its lowest 50% of atoms held. In rev-vdW-DF2 its surface energy is 10% above that of the lowest face that was tried, (0001).", "dft": "Plane-wave PAW DFT in our DFT code. Each adsorbed fragment and each step was calculated alone on a slab about 11 to 14 Å wide. Learned potentials proposed poses and paths, and rev-vdW-DF2 gave the structures and the adsorbates' harmonic vibrations. r²SCAN+rVV10, optB88-vdW and RPBE are single points on those. optB88-vdW is close kin to rev-vdW-DF2, so their agreement shows little. RPBE has no dispersion, and can leave a molecule unbound on those structures, which acts as a false barrier to its landing, so its kinetics means little for bulky precursors.", "network": "The steps were listed by rule: the loss of each ligand, the scissions of small fragments, chosen transfers of H and of ligands, and the ways to volatile products. A step outside that list may be faster. A metal complex or silane that any of our cycles doses is taken only in the pose in which it lands, even where a step makes it on the face. Some have a form that is lower by 0.2 to about 2 eV, so such a step can be far too slow. A larger ligand breaks down only by the one or two routes that a rough search with the learned potential PET-MAD found easiest, and takes H in one order. That choice matters: for one Ru precursor, adding other cycles' carbon fragments cut the growth 7 to 600 times, and the precursor's own deposition thousands of times.", "rates": "Harmonic transition-state theory, on the adsorbates' own modes less a saddle's lowest, with those under 50 cm⁻¹ raised to that, and ideal gases with their full entropy. There's no tunnelling, and equivalent paths count once. Diffusion and a molecule's landing in its adsorbed state are assumed to have no barrier. An atom joins or leaves a solid, with no barrier, as a bare adatom. On a flat face a lone one usually lies well above the solid, so the last ligand may leave more easily at a real step or island. A metal atom can also do so with one of the face's O, as at a kink, and in a further run with one halogen. Either can give etching, which may or may not be real. Where DFT's layers of a compound film's own elements, or of Al or Zn, gather into islands, atoms also pass straight between those and the solids, which can speed etching as well as growth, though a step's values are a lone adatom's. Other atoms first have to leave theirs.", "simulation": "Our own mean-field rate equations, with 15 sites a nm² and nothing fitted to measurements, ran from the clean face for up to 100 cycles. Residues can go on building up for thousands, so even a growth that isn't marked as still changing may later fall, or stop. By-products never return, one with a metal, Si or B but no C or H leaves no faster than its vapour pressure in that functional allows (where it isn't also a reactant, and the calculated solids and 100 Pa of O2 can make it up; RPBE's is often many powers of ten above the others', and can give false etching), and the face keeps its structure. In a cycle, residues stay on top and block the face, and a solid that their chemical potentials favour is only noted. The precursor was also run by itself, on the steps that all its cycles on this face share, and once more with its metal's carbides, nitrides, oxides and phosphides free to grow and one atomic layer of the film within reach. Any carbon of its own can also become graphite, with no barrier, in a third such run, and in no other. In those three its own O, and its N except on a nitride, are crowded as its other fragments are. No other solid has a surface of its own, so the model can miss the growth of an oxide that ends a real window. The cycles ended sooner only where they repeated exactly, or were very slow to integrate. Any others are marked as still changing if their deposit varied by over 5% plus 0.005 atoms a nm² in the last 30, unless they swing. A swing's mean can depend on the time steps. Bare foreign adatoms that are under 1e-20 a site name no solid, unless the face also holds islands of them, or bare carbon chains.", "crowding": "A fragment's binding weakens as in DFT's layers of it, or of one with the same two or more atoms other than H, and steeply beyond the densest, which a small cell can make too sharp for a large ligand. Any other, and NH3, is raised by the layer's spreading pressure times its van der Waals footprint, and if it's volatile by at most its binding. Any attraction in DFT's layers is left out, unless single atoms gather into islands. A gas with a calculated vapour pressure counts as volatile above 1e-4 Pa, a sharp switch that can itself start or stop the growth. Only this cycle's own layers lend their curves, so another cycle on this face may crowd the same fragment differently. A molecule that may lie on top of the layer takes almost no room, so one that evaporates slowly can pile up past a layer. A metal complex's saddle is raised as its reactants are, and any other by the mean of its two sides. There are no hydrogen bonds between unlike species, so NH3 and H2O are hindered too much. In 5678 of our rev-vdW-DF2 calculations of a fragment or a saddle in a layer of another, made after this rule was chosen, the mean rise was 0.52 eV, and 0.80 eV by this rule, whose mean error was 0.50 eV (77% of the rises' mean size). 40% of those layers were of O, CO, Cl or F, and 75% on pure metals. A full layer can jam, since a step's products need their whole size in it, which can give a false lack of growth. Growth can be very sensitive to those sizes: making one residue 7% smaller cut one cycle's a hundredfold, and giving fragments that differ only in H their own sizes, in place of one, moved some onsets by over 200 K, in several functionals alike. The model also assumes that H crowds only H, that bare metal atoms crowd only each other, that a co-reactant's own O, N, halogen, Si, B, Al or Zn species crowd only each other (but for O beside a halide or oxide precursor), and that all the rest crowd each other. In DFT's layers those groups do crowd each other. The assumption stands in for a real layer's defects and for reactions on top of it, so the groups' amounts can add up to more than a real face holds. One further run has a single group. Where a layer was calculated in two cells, and its lone fragment binds more strongly in the wider one than in the narrower, that gain is left out, as is any smaller repulsion."}, "checks_against_measurements": ["This model missed our pass mark against published processes (70% of each outcome right, and temperatures within 50 K, better than guessing their median and 75% in order). So did an earlier version, whose cases guided its changes. It ran at its own doses, on flat faces, and is fitted to no case, but wasn't built blind to any. Growth counted, self-limited or not, at any temperature that the paper tried, unless one foreign solid stayed favoured. The figures are rev-vdW-DF2's. Its new cases are too few for a pass. Of 6 processes that grew the metal, it grew it in 3, but all of those are just old cases with one more dose. In 6 that grew an oxide or a nitride, it grew no metal, but nothing else either. For 7 precursors, its temperatures of decomposition were a mean 219 K from the published ones (42% of the absolute temperature; +162 K with its sign), or 120 K (23%; +40 K) if their carbon can become graphite, against 85 K for guessing their median. Many of the published ones are only upper bounds, and one is disputed. On the old cases, which are no test of the changes, it grew the metal in 19 of the 24 that did (RPBE in 4, and rev-vdW-DF2 in 2 if every adsorbate crowds every other), and wrongly in 3 of the 11 that didn't. It was off by 78 K (16%; +58 K) in 18 lowest reported temperatures of growth, against 47 K for guessing, and by 267 K (50%; +255 K) in 8 of decomposition, or 126 K (24%; +37 K) with graphite, against 86 K. Temperatures outside 50 to 650 °C count as those ends, and without graphite 9 of the 15 precursors didn't decompose below 650 °C. Most of the processes that grew the metal burn the ligands of Ru, Rh or Ir, and none confirms the model's growth from a chloride, or of a silicide or an aluminide.", "The model also missed our pass mark on published processes for Co, Cu, Ni, Pt, W and four nitrides, with no silicide or aluminide among them. They were listed beforehand, but the model was then changed after runs on closely related cycles, and a few weren't calculated. In rev-vdW-DF2 it grew the metal in 13 of 15 that did (7 if every adsorbate crowds every other, and 4 in RPBE), though two of those were only a Cu precursor's own decomposition. The count stayed at 13 until more of nitrogen's steps were added, which made it 14, but that came after these results had been seen, so the gain is no test. It grew the metal in just 2 of 12 more that had been set aside as poorer tests. It grew a conducting nitride in 2 of 10 that did, and only from 450 °C. Of 28 that gave an oxide, another nitride or nothing, it wrongly grew the conductor in 11 (4 with that crowding), and nothing in 14. With O₂ or O₃ as the only co-reactant, all 12 processes of Co, Cu, Ni and W really gave oxides, but it gave the metal in 7. It was off by a mean 122 K (23% of the absolute temperature; +89 K with its sign) in 11 lowest reported temperatures of growth, most of all on the nitrides, against 79 K for guessing their median. In 11 temperatures of decomposition, many only bounds and none on Cu or Ni, it was off by 264 K (51%; +264 K), or 135 K (26%; +84 K) with graphite, against 66 K. Those figures count as 650 °C the 2 that didn't grow below that, and the 7 that didn't decompose (1 with graphite).", "Against the tabulated enthalpies of 26 whole reactions of 12 precursors (halides, carbonyls and RuO₄), for each molecule of precursor, the mean absolute error was 1.57 eV (47% of the mean size) in rev-vdW-DF2, 1.59 (47%) in r²SCAN+rVV10, 1.94 (57%) in optB88-vdW and 1.76 (52%) in RPBE. Every one was too far uphill in every method, so the methods' spread doesn't show this error. VASP repeated three of them in all but RPBE, and was a further 0.05 to 0.36 eV uphill (2% to 13% of the error). In rev-vdW-DF2, 93 differences between them of over 0.3 eV (5.1 on average) were 15% off, and 95% had the right sign. So rev-vdW-DF2 missed our pass mark (0.5 eV and 15%). For 3 that burn two precursors' ligands, the mean absolute error was 5.53 eV (8.9% of the mean size) in rev-vdW-DF2, 4.46 (7.1%) in r²SCAN+rVV10, 5.67 (9.1%) in optB88-vdW and 4.88 (7.8%) in RPBE. So rev-vdW-DF2 missed our pass mark (the same).", "Against 15 barriers of small molecules on Ru, Rh, Ir and NiAl, derived from measurements (three are those of functionals that match molecular beams, one of them RPBE), the mean absolute error was 0.41 eV (46% of the mean size) in rev-vdW-DF2, 0.50 (55%) in r²SCAN+rVV10, 0.35 (39%) in optB88-vdW and 0.16 (18%) in RPBE. On average rev-vdW-DF2 put the 7 from the gas 0.56 eV (77%) too low, the 5 splittings on the surface 0.29 eV (31%) too low and the 3 recombinations 0.28 eV (22%) too high. In rev-vdW-DF2, 29 differences between them of over 0.2 eV (0.87 on average) were 58% off, and 86% had the right sign. So rev-vdW-DF2 missed our pass mark (0.2 eV and 25%, with differences under 50% off and 85% right in sign). RPBE met it. Trends between faces are barely tested. No measured case had a halogen, a precursor or a large ligand, or was on Mo or a silicide.", "Against 9 binding energies of H, O and small molecules on Ru, Rh and Ir, derived from measurements, the mean absolute error was 0.33 eV (29% of the mean size) in rev-vdW-DF2, 0.49 (43%) in r²SCAN+rVV10, 0.33 (29%) in optB88-vdW and 0.29 (25%) in RPBE. In rev-vdW-DF2, all of them were too strong. RPBE's error is mostly that of NH₃ and two alkanes, which it binds too weakly or not at all. In rev-vdW-DF2, 7 differences between them of over 0.2 eV (0.61 on average) were 25% off, and 100% had the right sign. So rev-vdW-DF2 missed our pass mark (0.2 eV and 25%, with differences under 50% off and 85% right in sign). Trends between faces are barely tested. No measured case had a halogen, a precursor or a large ligand, or was on Mo or a compound."], "this_network": {"fragments": 74, "steps": {"with a saddle": 98, "with no saddle on their lowest proposed path": 3, "with an estimated top": 2}, "layers": 11}, "how_steps_are_given": "Each functional's list is the reaction energy and the barrier (electronic, in eV), and log10 of the rate constant per second at 200, 300 and 400 °C. All are for the bare face, and count from reactants that lie apart, so crowding changes them. A rate is the constant times each reactant's coverage, and a landing's is for one site at its dose's pressure. The bonds and the prefactor are rev-vdW-DF2's, and the prefactor goes with the electronic barrier at 300 °C. The lists of fastest steps rank only scissions, chosen transfers and desorption, and not additions or most other reverse steps, which may be faster.", "cycle": {"simulation": "rev-vdW-DF2's at 75 °C", "outcome": "self-limited growth", "its last cycle's balance for each Ru atom, to two figures, without traces but with side reactions, which an endless supply of gas can make huge": "Ru(chd)(CO)3(g) + 2.6 H2O(g) → Ru(s) + C6H6(g) + 2.6 CO2(g) + 0.38 CO(g) + 3.6 H2(g)", "doubt": "For its gases to leave at 75 °C, the model's crowding has to weaken their binding: C6H6's by at least 1.4 eV. On a real face they may stay, or react in another way.", "route": "One closed route along that cycle's net flows, for one unit of Ru. Others run beside it, so its net reaction needn't be the balance.", "net": {"reaction": "Ru(chd)(CO)3(g) + 3 H2O(g) → Ru(s) + C6H6(g) + 3 CO2(g) + 4 H2(g)", "electronic energy, and free energy at 200, 300 and 400 °C with each gas at 1 bar, in eV": {"rev-vdW-DF2": [0.3, -2.51, -2.94, -3.38], "r²SCAN+rVV10": [0.66, -2.15, -2.59, -3.03], "optB88-vdW": [0.2, -2.61, -3.04, -3.48], "RPBE": [0.06, -2.75, -3.18, -3.62]}, "agreement": "The functionals agree on the sign at 300 °C, where they differ by up to 0.59 eV, or 20% of its mean size.", "by_other_methods": {"about": "Enthalpy at 298 K, partly from measurement. The gases and the solid's free atoms are in each method, in Gaussians, with rev-vdW-DF2's vibrations. It has no spin–orbit coupling, whose lowering of a heavy atom would put deposition further downhill. No rate or simulation uses it. Against the tabulated enthalpies of 12 reductions of gaseous halides and oxides by H₂, the mean absolute error was 0.46 eV (20% of the mean size) in ωB97M-V, 0.55 (23%) in ωB97M(2) and 0.35 (15%) in CCSD(T). So ωB97M-V missed our pass mark (0.5 eV and 15%). On the 26 reactions by which the slabs' methods were checked, the mean absolute error was 0.72 eV (21% of the mean size) in ωB97M-V, 0.85 (25%) in ωB97M(2) and 0.32 (9.4%) in CCSD(T). On the 3 that burn ligands, the mean absolute error was 1.68 eV (2.7% of the mean size) in ωB97M-V, 1.68 (2.7%) in ωB97M(2) and 0.32 (2.1%) in CCSD(T) (on the 1 that gave a value). No scored case had Rh or Ir.", "enthalpy_at_25_°C_eV": {"CCSD(T)": 0.5, "ωB97M-V": -0.19, "ωB97M(2)": 0.67}}}, "doses": [{"dose": "Ru(chd)(CO)3", "sum": "Ru(chd)(CO)3(g) → Ru(s) + C6H6(g) + H2(g) + 3 CO*", "steps": [{"step": "Ru(chd)(CO)3(g) → Ru(chd)(CO)3*", "rev-vdW-DF2": [-4.48, 0.0, 3.7, 3.7, 3.6], "r²SCAN+rVV10": [-5.22, 0.0, 3.7, 3.7, 3.6], "optB88-vdW": [-4.17, 0.0, 3.7, 3.7, 3.6], "RPBE": [-1.57, 0.0, 3.7, 3.7, 3.6]}, {"step": "Ru(chd)(CO)3* → Ru(cyclo[CH2CHCHCHCHCH])(CO)3* + H*", "rev-vdW-DF2": [-0.83, 0.29, 11.1, 11.4, 11.7], "r²SCAN+rVV10": [-0.91, 0.31, 10.9, 11.3, 11.5], "optB88-vdW": [-0.8, 0.37, 10.3, 10.8, 11.1], "RPBE": [-0.74, 0.41, 9.9, 10.4, 10.8], "bonds_at_the_saddle": "C–H 1.50 Å", "log10_prefactor": 14.0}, {"step": "Ru(cyclo[CH2CHCHCHCHCH])(CO)3* → Ru(CO)3* + cyclo[CH2CHCHCHCHCH]*", "rev-vdW-DF2": [-0.22, 0.52, 7.9, 8.9, 9.6], "r²SCAN+rVV10": [-0.2, 0.6, 7.0, 8.1, 8.9], "optB88-vdW": [-0.18, 0.44, 8.8, 9.6, 10.2], "RPBE": [-0.15, 0.37, 9.5, 10.2, 10.7], "bonds_at_the_saddle": "Ru–C 2.64 Å", "log10_prefactor": 13.4}, {"step": "cyclo[CH2CHCHCHCHCH]* → C6H6* + H*", "rev-vdW-DF2": [-0.8, 0.26, 10.2, 10.6, 10.9], "r²SCAN+rVV10": [-0.92, 0.22, 10.6, 10.9, 11.1], "optB88-vdW": [-0.66, 0.37, 9.1, 9.7, 10.1], "RPBE": [-0.6, 0.42, 8.5, 9.2, 9.6], "bonds_at_the_saddle": "C–H 1.16 Å", "log10_prefactor": 12.9}, {"step": "C6H6* → C6H6(g)", "rev-vdW-DF2": [2.67, 2.67, -11.5, -6.5, -3.0], "r²SCAN+rVV10": [3.08, 3.08, -15.8, -10.0, -6.0], "optB88-vdW": [2.39, 2.39, -8.5, -4.0, -0.9], "RPBE": [0.83, 0.83, 8.2, 9.7, 10.8], "log10_prefactor": 17.0}, {"step": "Ru(CO)3* → Ru(CO)2* + CO*", "rev-vdW-DF2": [-0.7, 0.04, 12.7, 12.8, 12.9], "r²SCAN+rVV10": [-0.81, 0.02, 13.0, 13.1, 13.1], "optB88-vdW": [-0.61, 0.0, 13.0, 13.1, 13.1], "RPBE": [-0.59, 0.0, 13.0, 13.1, 13.1], "bonds_at_the_saddle": "Ru–C 2.80 Å", "log10_prefactor": 13.2}, {"step": "Ru(CO)2* → Ru(CO)* + CO*", "rev-vdW-DF2": [-0.04, 0.39, 9.2, 9.9, 10.4], "r²SCAN+rVV10": [0.04, 0.43, 8.7, 9.5, 10.1], "optB88-vdW": [-0.06, 0.31, 9.9, 10.5, 11.0], "RPBE": [-0.16, 0.25, 10.6, 11.1, 11.4], "bonds_at_the_saddle": "Ru–C 3.05 Å", "log10_prefactor": 13.3}, {"step": "Ru(CO)* → Ru* + CO*", "rev-vdW-DF2": [-0.08, 0.18, 10.7, 11.1, 11.4], "r²SCAN+rVV10": [-0.01, 0.2, 10.5, 10.9, 11.2], "optB88-vdW": [-0.09, 0.08, 11.8, 12.0, 12.1], "RPBE": [-0.09, 0.04, 12.2, 12.3, 12.4], "bonds_at_the_saddle": "Ru–C 2.91 Å", "log10_prefactor": 12.7}, {"step": "2 H* → H2*, with no saddle by assumption", "note": "Many starts of H2* fell apart as they relaxed on the learned potential PET-MAD, so the simulation lets it split and rejoin with no saddle, beside any path that has one. DFT didn't test that.", "reaction_energy_eV": {"rev-vdW-DF2": 0.81, "r²SCAN+rVV10": 0.92, "optB88-vdW": 0.74, "RPBE": 0.74}}, {"step": "H2* → H2(g)", "rev-vdW-DF2": [0.53, 0.53, 9.0, 9.9, 10.5], "r²SCAN+rVV10": [0.68, 0.68, 7.4, 8.6, 9.4], "optB88-vdW": [0.47, 0.47, 9.6, 10.4, 10.9], "RPBE": [0.32, 0.32, 11.3, 11.8, 12.1], "log10_prefactor": 14.6}, {"step": "Ru* → Ru(s)", "reaction_energy_eV": {"rev-vdW-DF2": -0.82, "r²SCAN+rVV10": -0.86, "optB88-vdW": -0.75, "RPBE": -0.7}}]}, {"dose": "H2O", "sum": "3 H2O(g) + 3 CO* → 3 CO2(g) + 3 H2(g)", "steps": [{"step": "H2O(g) → H2O*", "times": "3", "rev-vdW-DF2": [-0.65, 0.0, 5.3, 5.2, 5.2], "r²SCAN+rVV10": [-0.78, 0.0, 5.3, 5.2, 5.2], "optB88-vdW": [-0.66, 0.0, 5.3, 5.2, 5.2], "RPBE": [-0.26, 0.0, 5.3, 5.2, 5.1]}, {"step": "CO2* → CO2(g)", "times": "3", "rev-vdW-DF2": [0.86, 0.86, 7.4, 9.0, 10.1], "r²SCAN+rVV10": [1.14, 1.14, 4.4, 6.5, 8.0], "optB88-vdW": [0.79, 0.79, 8.1, 9.6, 10.6], "RPBE": [-0.15, 0.0, 13.0, 13.1, 13.1], "log10_prefactor": 16.5}, {"step": "CO* + O* → CO2*", "times": "3", "rev-vdW-DF2": [1.28, 1.52, -3.3, -0.5, 1.5], "r²SCAN+rVV10": [1.24, 1.58, -4.0, -1.0, 1.0], "optB88-vdW": [1.27, 1.46, -2.7, 0.1, 2.0], "RPBE": [1.4, 1.51, -3.2, -0.4, 1.6], "bonds_at_the_saddle": "C–O 1.68 Å", "log10_prefactor": 12.9}, {"step": "H2* → H2(g)", "times": "3", "values": "as above"}, {"step": "H2O* + O* → 2 OH*", "times": "3", "rev-vdW-DF2": [-0.23, 0.38, 8.0, 8.6, 9.0], "r²SCAN+rVV10": [-0.36, 0.35, 8.3, 8.8, 9.2], "optB88-vdW": [-0.21, 0.35, 8.3, 8.8, 9.2], "RPBE": [0.07, 0.53, 6.4, 7.3, 7.9], "bonds_at_the_saddle": "O–H 1.05 Å, H–O 1.48 Å", "log10_prefactor": 11.9}, {"step": "OH* → H* + O*", "times": "6", "rev-vdW-DF2": [-0.59, 0.73, 6.9, 7.9, 8.7], "r²SCAN+rVV10": [-0.61, 0.83, 5.9, 7.1, 8.0], "optB88-vdW": [-0.55, 0.77, 6.4, 7.6, 8.4], "RPBE": [-0.6, 0.74, 6.8, 7.8, 8.6], "bonds_at_the_saddle": "O–H 1.35 Å", "log10_prefactor": 14.4}, {"step": "2 H* → H2*, with no saddle by assumption", "times": "3", "values": "as above"}]}]}, "competing_reactions": {"fastest_steps_of_each_reactant_and_ligand": {"Ru(chd)(CO)3*": [{"step": "Ru(chd)(CO)3* → Ru(cyclo[CH2CHCHCHCHCH])(CO)3* + H*", "values": "as above"}, {"step": "Ru(chd)(CO)3* → Ru(chd)(CO)2* + CO*", "note": "Its lowest proposed path had no saddle. Any further barrier is the height of a pose on that path over the lowest one.", "rev-vdW-DF2": [0.17, 10.9, 11.3, 11.5], "r²SCAN+rVV10": [-0.53, 0.29, 9.6, 10.2, 10.6], "optB88-vdW": [0.1, 11.6, 11.9, 12.0], "RPBE": [-0.86, 0.0, 12.8, 12.8, 12.8], "log10_prefactor": 12.8}, {"step": "Ru(chd)(CO)3* → Ru(CO)3* + chd*", "rev-vdW-DF2": [-0.37, 9.7, 10.2, 10.6], "r²SCAN+rVV10": [-0.4, 0.29, 9.6, 10.1, 10.5], "optB88-vdW": [-0.3, 0.21, 10.5, 10.9, 11.1], "RPBE": [-0.23, 0.16, 10.9, 11.2, 11.4], "bonds_at_the_saddle": "Ru–C 2.75 Å", "log10_prefactor": 12.7}, {"step": "Ru(chd)(CO)3* → Ru(chd)(CO)3(g)", "rev-vdW-DF2": [4.48, 4.48, -28.7, -20.2, -14.3], "r²SCAN+rVV10": [5.22, 5.22, -36.5, -26.7, -19.8], "optB88-vdW": [4.17, 4.17, -25.4, -17.5, -12.0], "RPBE": [1.57, 1.57, 2.3, 5.3, 7.5], "log10_prefactor": 19.2}], "H2O*": [{"step": "H2O* → H2O(g)", "rev-vdW-DF2": [0.65, 0.65, 8.6, 9.6, 10.3], "r²SCAN+rVV10": [0.78, 0.78, 7.3, 8.5, 9.4], "optB88-vdW": [0.66, 0.66, 8.5, 9.6, 10.2], "RPBE": [0.26, 0.26, 12.8, 13.1, 13.1], "log10_prefactor": 15.4}, {"step": "H2O* + O* → 2 OH*", "values": "as above"}, {"step": "H2O* → OH* + H*", "rev-vdW-DF2": [-0.82, 0.63, 7.2, 8.0, 8.6], "r²SCAN+rVV10": [-0.97, 0.66, 6.9, 7.8, 8.4], "optB88-vdW": [-0.76, 0.68, 6.7, 7.6, 8.3], "RPBE": [-0.52, 0.87, 4.7, 5.9, 6.8], "bonds_at_the_saddle": "O–H 1.27 Å", "log10_prefactor": 13.6}], "chd*": [{"step": "chd* → cyclo[CH2CHCHCHCHCH]* + H*", "rev-vdW-DF2": [-0.67, 0.0, 13.0, 13.1, 13.1], "r²SCAN+rVV10": [-0.71, 0.03, 13.0, 13.1, 13.1], "optB88-vdW": [-0.68, 0.0, 13.0, 13.1, 13.1], "RPBE": [-0.65, 0.0, 13.0, 13.1, 13.1], "bonds_at_the_saddle": "C–H 1.39 Å", "log10_prefactor": 13.1}, {"step": "chd* → chd(g)", "rev-vdW-DF2": [2.73, 2.73, -10.9, -5.7, -2.2], "r²SCAN+rVV10": [3.18, 3.18, -15.7, -9.7, -5.5], "optB88-vdW": [2.5, 2.5, -8.4, -3.7, -0.4], "RPBE": [0.89, 0.89, 8.7, 10.4, 11.6], "log10_prefactor": 18.3}], "CO*": [{"step": "CO* → C* + O*", "rev-vdW-DF2": [-0.78, 1.51, -3.3, -0.5, 1.4], "r²SCAN+rVV10": [-0.95, 1.5, -3.2, -0.5, 1.4], "optB88-vdW": [-0.69, 1.59, -4.1, -1.3, 0.8], "RPBE": [-0.52, 1.73, -5.6, -2.5, -0.3], "bonds_at_the_saddle": "C–O 1.76 Å", "log10_prefactor": 12.7}, {"step": "CO* → CO(g)", "rev-vdW-DF2": [2.19, 2.19, -6.9, -2.9, -0.2], "r²SCAN+rVV10": [2.37, 2.37, -8.8, -4.5, -1.5], "optB88-vdW": [2.07, 2.07, -5.6, -1.8, 0.7], "RPBE": [1.63, 1.63, -0.9, 2.0, 4.0], "log10_prefactor": 16.3}]}, "the_precursor_alone": {"about": "One dose and purge of the precursor on the clean face at 400 °C, in rev-vdW-DF2's simulation.", "gases_given_off_less_taken_up_per_nm2": {"CO(g)": 190000, "Ru(chd)(CO)3(g)": -64000, "H2(g)": 64000, "C6H6(g)": 64000, "chd(g)": 310}, "left_on_each_nm2": {"CCHCHC*": 4.4, "C2*": 0.094}, "one_of_its_routes": "Ru(chd)(CO)3(g) → Ru(s) + C6H6(g) + 3 CO(g) + H2(g)", "steps": [{"step": "Ru(chd)(CO)3(g) → Ru(chd)(CO)3*", "values": "as above"}, {"step": "Ru(chd)(CO)3* → Ru(cyclo[CH2CHCHCHCHCH])(CO)3* + H*", "values": "as above"}, {"step": "Ru(cyclo[CH2CHCHCHCHCH])(CO)3* → Ru(CO)3* + cyclo[CH2CHCHCHCHCH]*", "values": "as above"}, {"step": "cyclo[CH2CHCHCHCHCH]* → C6H6* + H*", "values": "as above"}, {"step": "C6H6* → C6H6(g)", "values": "as above"}, {"step": "Ru(CO)3* → Ru(CO)2* + CO*", "values": "as above"}, {"step": "Ru(CO)2* → Ru(CO)* + CO*", "values": "as above"}, {"step": "Ru(CO)* → Ru* + CO*", "values": "as above"}, {"step": "CO* → CO(g)", "times": "3", "values": "as above"}, {"step": "2 H* → H2*, with no saddle by assumption", "values": "as above"}, {"step": "H2* → H2(g)", "values": "as above"}, {"step": "Ru* → Ru(s)", "values": "as above"}]}, "by_thermodynamics": {"about": "Each reactant's most favourable overall reaction by itself or with the film, whatever its rate, among the calculated solids and this network's gases, by rev-vdW-DF2's free energy at 300 °C.", "Ru(chd)(CO)3": {"reaction": "Ru(chd)(CO)3(g) → Ru(s) + 11/2 C(s) + 3/2 CO2(g) + 2 CH4(g)", "electronic energy, and free energy at 200, 300 and 400 °C with each gas at 1 bar, in eV": {"rev-vdW-DF2": [-3.62, -4.99, -5.26, -5.51], "r²SCAN+rVV10": [-3.72, -5.1, -5.36, -5.61], "optB88-vdW": [-3.59, -4.96, -5.23, -5.48], "RPBE": [-2.92, -4.29, -4.55, -4.81]}, "agreement": "The functionals agree on the sign at 300 °C, where they differ by up to 0.81 eV, or 16% of its mean size."}, "H2O": "none"}, "decomposition_in_the_gas": {"method": "Single points in Gaussian bases in our DFT code, on PBE0-D3(BJ) structures, for the single steps that a search with the learned potential OrbMol-v2 found likeliest. Saddles have transition-state theory's rates, and bonds that break without one a ceiling, from rejoining at every collision. The rates are for 10 Pa of the vapour in 100 Pa of N2, and are forward ones alone, so less is lost where the products rejoin. Surfaces, chains and routes of several steps aren't counted, and can be far faster. Against 5 measured rates of silanes' and aluminium alkyls' eliminations at high pressure, the rates were off by a mean factor of 18.1 in ωB97M-V, 19.8 in PBE0-D3(BJ) and 86.0 in r²SCAN-D4. As free-energy barriers, in ωB97M-V, 8 differences between them of over 0.2 eV (0.68 on average) were 29% off, and 100% had the right sign. So ωB97M-V missed our pass mark (tenfold, with differences under 50% off and 85% right in sign). No transition metal's rate was checked, nor the slowing at low pressure. These rates aren't in the simulation.", "Ru(chd)(CO)3": {"fastest_at_400_°C": "Ru(chd)(CO)3 → Ru(chd)(CO)2 + CO", "doubts": ["A cyclic diene can pass its hydrogens to the metal and on to another ligand, or lose them as H2, in several steps, which the total lacks."], "log10 of a ceiling on the calculated channels' forward rate per second at 200, 300 and 400 °C": {"ωB97M-V": [0.9, 4.0, 5.7], "PBE0-D3(BJ)": [-1.1, 2.3, 4.6], "r²SCAN-D4": [-1.6, 1.9, 4.3], "ωB97M(2)": [-0.6, 2.7, 4.9], "CCSD(T)": [0.6, 3.7, 5.6]}}, "H2O": {"fastest_at_400_°C": "H2O → OH + H", "log10 of a ceiling on the calculated channels' forward rate per second at 200, 300 and 400 °C": {"ωB97M-V": [-45.4, -36.0, -29.4], "PBE0-D3(BJ)": [-44.1, -35.0, -28.5], "r²SCAN-D4": [-44.1, -34.9, -28.5], "ωB97M(2)": [-45.7, -36.3, -29.6], "CCSD(T)": [-45.7, -36.3, -29.6]}}}}, "simulated_growth": {"about": "Simulated every 25 °C. Growth is the metal's atoms a nm² in the last cycle, and counts from 0.15. It's unlimited, as in chemical vapour deposition, if it's over 30 or if a dose of the precursor by itself still deposits over a quarter as much after 200 to 1,900 s of it, on the shared steps, which lack any traps or routes that this cycle's add. That deposit may then still be changing, by tenfold or more. What one reactant deposits otherwise is named at about that share, and etching is a net loss of the metal. Such rates assume an endless supply of gas. Self-limited growth needn't be saturated, since the cycle may clear the residues that stop a reactant by itself. A window is where growth is self-limited, the metal's share of the deposit is within 9 at.% of the film's, the precursor doesn't go on depositing with its residues, and no foreign solid is named. One is named only if it's favoured at the end of every dose (in unlimited growth, of the precursor's), among the elements and the incomplete set of compounds, nearly all binary, that were calculated. The face also has to hold over one atom a nm² of each of its foreign elements, even if only in whole ligands, so a solid may be favoured within a window too. Of several, the one that gains most for each of its atoms is named, though another may be more stable. Where the cycles swing, and no solid passes that test in all of them, one that passes it in over half of them is named. All four functionals put every checked deposition from a halide, a carbonyl or RuO4 too far uphill, by about half of its enthalpy's mean size, so a lack of growth, or etching, may be false even where they agree.", "doubt": "As the precursor lands, a ligand already lets go of much of its hold on the metal, so its binding includes that, and its first barriers aren't those of the whole molecule. Whether a search finds such a form is partly chance, and can make similar precursors' binding differ by over 2 eV. The precursor's carbon has no sink in the model's main runs, so any that stays shuts the face, and limits the growth by assumption. A lack of deposition by the precursor alone, or a window's upper end, is therefore no sign that it's stable. In the other limit, if its carbon can also become graphite with no barrier, which may be too easy, the precursor alone first goes on depositing at 75 °C in rev-vdW-DF2. Only bare C atoms and chains become graphite, so any other fragments can jam the face, and delay that by over 100 K. Whether rev-vdW-DF2 has a window rests on which adsorbates are assumed to crowd each other.", "rev-vdW-DF2": {"°C": [100, 150, 200, 250, 300, 350, 400], "Ru in a cycle": [5.7, 90, 1700, 18000, 110000, 130000, 70000], "Ru from the precursor alone, with no sink for its carbon": [2.2, 86, 1700, 18000, 77000, 1.0, 0], "Ru from the precursor alone, if its residues can form solids, and its carbon graphite, with no barrier": [2.2, 86, 1700, 18000, 110000, 130000, 120000], "C left in broken ligands by its first dose": [0, 0, 0, 0.013, 0.65, 8.9, 18]}, "r²SCAN+rVV10": {"outcomes": {"50 °C": "no growth of Ru", "75 to 100 °C": "self-limited growth", "125 to 150 °C": "unlimited growth, with solid C favoured", "175 °C": "unlimited growth", "200 to 650 °C": "unlimited growth, with solid C favoured"}, "°C": [100, 150, 200, 250, 300, 350, 400], "Ru in a cycle": [3.4, 16, 300, 3900, 32000, 120000, 120000], "Ru from the precursor alone, with no sink for its carbon": [0.27, 12, 300, 4000, 30000, 73000, 0], "Ru from the precursor alone, if its residues can form solids, and its carbon graphite, with no barrier": [0.27, 12, 300, 4000, 32000, 120000, 120000], "C left in broken ligands by its first dose": [0, 0, 0, 0.0058, 0.08, 1.6, 11], "at_50_°C_where_the_cycles_give_no_growth": {"left_on_each_nm2": {"H*": 12, "CO*": 11, "O*": 8.2, "OH*": 0.2}, "most_limiting_step": "OH* → H* + O*, in the dose and purge of H2O. Its barrier on the bare face is 0.83 eV. Made ten times faster both ways, it raises the growth a few cycles later from 0.053 to 0.15, the most of 11 tried that pile up no residue. Over the last 20 of 200 more cycles the mean growth is 0.15 with that haste, and 0.053 without."}}, "optB88-vdW": {"outcomes": {"50 to 75 °C": "self-limited growth", "100 to 550 °C": "unlimited growth, with solid C favoured", "575 °C": "the equations couldn't be integrated", "600 to 650 °C": "unlimited growth, with solid C favoured"}, "°C": [100, 150, 200, 250, 300, 350, 400], "Ru in a cycle": [7.8, 160, 2900, 28000, 110000, 130000, 100000], "Ru from the precursor alone, with no sink for its carbon": [4.0, 160, 2900, 28000, 99000, 5.4, 0], "Ru from the precursor alone, if its residues can form solids, and its carbon graphite, with no barrier": [4.0, 160, 2900, 28000, 110000, 130000, 120000], "C left in broken ligands by its first dose": [0, 0, 0, 0, 0.21, 8.8, 18]}, "RPBE": {"outcomes": {"50 to 175 °C": "unlimited growth", "200 to 425 °C": "unlimited growth, with solid C favoured", "450 to 650 °C": "unlimited growth"}, "°C": [100, 150, 200, 250, 300, 350, 400], "Ru in a cycle": [17, 300, 53, 170, 700, 1300], "Ru from the precursor alone, with no sink for its carbon": [17, 300, 0.77, 0.23, 0.014, 0.14], "Ru from the precursor alone, if its residues can form solids, and its carbon graphite, with no barrier": [17, 300, 2400, 7400, 8000, 2100, 490], "still_changing_in_the_last_cycle": "225 and 275 °C", "C left in broken ligands by its first dose": [0, 0, 0.026, 0.67, 7.4, 5.7, 4.4]}, "rev-vdW-DF2, if every adsorbate crowds every other": {"50 °C": "no growth of Ru", "75 to 200 °C": "unlimited growth", "225 to 325 °C": "no growth of Ru, with solid RuO2 favoured", "350 to 650 °C": "unlimited growth, with solid C favoured"}}, "one_simulated_cycle": {"about": "Cycle 22 of rev-vdW-DF2's simulation at 75 °C, on each nm². Only the largest amounts are given.", "doses": [{"dose": "Ru(chd)(CO)3", "gases_given_off_less_taken_up": {"H2(g)": 2.2, "Ru(chd)(CO)3(g)": -2.2, "C6H6(g)": 2.2, "CO(g)": 0.82, "CO2(g)": 0.047}, "left_after_its_purge": {"CO*": 10, "O*": 7.6, "H*": 6.1}}, {"dose": "H2O", "gases_given_off_less_taken_up": {"H2O(g)": -5.8, "H2(g)": 5.7, "CO2(g)": 5.7, "CO(g)": 0.01}, "left_after_its_purge": {"O*": 7.6, "H*": 6.2, "CO*": 4.4}}]}, "simulated_window_up_to_400_°C": {"rev-vdW-DF2": "50 to 75 °C", "r²SCAN+rVV10": "75 to 100 °C", "optB88-vdW": "50 to 75 °C", "RPBE": "none", "agreement": "The functionals disagree on whether there is one.", "rev-vdW-DF2, if every adsorbate crowds every other": "none", "what the precursor's own deposition leaves of each window if its carbon can also become graphite with no barrier": {"rev-vdW-DF2": "50 to 75 °C", "r²SCAN+rVV10": "75 to 100 °C", "optB88-vdW": "50 to 75 °C"}, "caveat": "Within rev-vdW-DF2's window, a long dose of the precursor by itself favours solid C. It might go on decomposing on that solid, which the model can't show, so a real window may end far lower."}}